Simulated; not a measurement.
{"material": "amorphous Al₀.₈Si₀.₂O₀.₃₆N₀.₈₃ on 4H-SiC", "family": "amorphous insulators on GaN and silicon carbide", "design": {"channel": "4H-SiC", "host": "Al", "guest": "Si", "share": 0.2, "nitrogen": 0.7}, "what": "one cell of amorphous Al₀.₈Si₀.₂O₀.₃₆N₀.₈₃", "formula": "Al48N50O21Si12", "method": "Quenched from the melt with the learned potential PET-MAD, which also gave the vibrations, and relaxed with its cell in r²SCAN (our DFT code). The gap with vibrations is from one snapshot, so its difference from the gap at rest is noisy. A gap is at Γ. It passes over one filled level for every 20 anions, and up to as many empty ones that are spread over fewer than ten atoms. Our DFT code is version 0.2.0, and VASP is version 6.6.1, in our patched build r10. PET-MAD gives forces in two ways, as the gradient of its energy and by a quicker direct prediction, which needn't agree with it. This cell was quenched with the gradient, and the glasses in the method's own check against measurements with the direct forces. The optical permittivity is from r²SCAN in VASP.", "check_against_measurements": {"summary": "Barriers for holes were compared with 18 photoemission values from three groups, mostly of simple oxides on GaN. A change of insulator within one group's values was 0.63 eV off, against 1.03 eV for predicting no change, but among the metal oxides alone it was hardly better than predicting no change. Barriers for electrons failed the same check (1.6 eV off, no better than no change), and oxynitrides, the interface's own dipole and the other properties are unchecked.", "properties": {"barrier for holes": {"bar": "missed, with an error in a change of 0.63 eV, where 0.5 was allowed and predicting no change gives 1.03", "least_change_taken_as_resolved": "0.65 eV"}}, "failed": {"barrier for electrons": "an error in a change of 1.63 eV, against a bar of 0.50 and 1.60 for predicting no change"}}, "known_limit": "Against 12 measured cases on GaN and SiC, ten of this method's conduction edges were within about 0.8 eV, as often high as low. MgO's was about 3 eV too low, and that of an oxide of Al and Ti 1.5 eV too high. So a change in the barrier for electrons between insulators was no better than predicting none.", "caveats": ["By our own rule, a cell is partly crystallised if its cations' strongest Bragg peak is over half a perfect crystal's. Glassy ones have 0.15 to 0.4 of it, and some lie between.", "The hybrid's gaps of these glasses can miss those of real films by about 2 eV either way. Silica's is 9.9 eV against a measured 8.9 (Afanas'ev and Stesmans, 2000), and MgO's barriers on GaN are 2.3 eV for holes and 0.1 for electrons, against a measured 1.2 and 2.8 (Supardan and colleagues, 2019)."], "quench_ps": 13.8, "partly_crystallised": false, "density_g_cm3": 3.075, "optical_permittivity_zz": 3.897, "gap_ev": {"r2scan": 3.273, "hse06": 4.073, "dielectric_dependent_pbe0": 4.865, "dielectric_dependent_pbe0_with_vibrations": 4.692}, "cations": {"Al": {"anions_around": 4.229, "median_bond_angstrom": 1.882}, "Si": {"anions_around": 4.0, "median_bond_angstrom": 1.731}}, "largest_force_left_ev_angstrom": 0.031, "structure_from_learned_potential": {"lattice_angstrom": [[11.33, 0.0, 0.0], [0.0, 11.33, 0.0], [0.0, 0.0, 11.33]], "sites_fractional": [["Al", 0.7751, 0.6746, 0.0698], ["Al", 0.4449, 0.211, 0.065], ["Al", 0.8753, 0.8564, 0.6771], ["N", 0.0946, 0.857, 0.4813], ["N", 0.4826, 0.3078, 0.7589], ["Al", 0.948, 0.1236, 0.5413], ["Al", 0.5665, 0.4487, 0.6949], ["Al", 0.3293, 0.3192, 0.8504], ["Al", 0.2528, 0.1234, 0.4727], ["O", 0.4582, 0.5525, 0.6345], ["O", 0.9507, 0.451, 0.6183], ["Al", 0.3632, 0.8186, 0.7395], ["N", 0.6116, 0.6862, 0.4714], ["N", 0.6513, 0.7306, 0.949], ["O", 0.7714, 0.3459, 0.038], ["N", 0.6034, 0.9677, 0.5063], ["N", 0.7041, 0.094, 0.1697], ["N", 0.8731, 0.9778, 0.5659], ["Al", 0.6669, 0.833, 0.4182], ["Si", 0.9793, 0.167, 0.9886], ["Al", 0.0086, 0.6442, 0.9552], ["O", 0.3215, 0.0174, 0.9351], ["Al", 0.8274, 0.5298, 0.2542], ["N", 0.8382, 0.6147, 0.9229], ["N", 0.9456, 0.0966, 0.3703], ["Al", 0.45, 0.4274, 0.2266], ["Si", 0.1455, 0.9388, 0.6064], ["N", 0.9484, 0.7181, 0.6313], ["N", 0.5803, 0.9043, 0.2911], ["Si", 0.8899, 0.7923, 0.243], ["N", 0.3213, 0.676, 0.4685], ["Si", 0.4625, 0.8371, 0.2234], ["O", 0.946, 0.4398, 0.2191], ["Al", 0.0302, 0.9244, 0.8816], ["Si", 0.197, 0.3106, 0.3093], ["Si", 0.8558, 0.3299, 0.9236], ["Al", 0.4695, 0.6369, 0.3919], ["Al", 0.6208, 0.2186, 0.2375], ["N", 0.2934, 0.4694, 0.8951], ["O", 0.8499, 0.2551, 0.5333], ["Al", 0.9799, 0.4693, 0.4643], ["Al", 0.8837, 0.3193, 0.6734], ["N", 0.3404, 0.2585, 0.5203], ["N", 0.8516, 0.7987, 0.3948], ["Al", 0.8421, 0.1452, 0.252], ["Al", 0.7115, 0.9901, 0.6183], ["N", 0.9947, 0.8989, 0.2386], ["O", 0.5445, 0.1981, 0.3755], ["N", 0.4604, 0.6905, 0.2391], ["Al", 0.282, 0.8488, 0.4466], ["Al", 0.6602, 0.9338, 0.1441], ["Al", 0.2023, 0.539, 0.7837], ["N", 0.9506, 0.1757, 0.7136], ["Al", 0.1083, 0.1571, 0.7456], ["Si", 0.3257, 0.6068, 0.611], ["Al", 0.4516, 0.322, 0.4236], ["N", 0.5444, 0.3258, 0.1402], ["Al", 0.6557, 0.5297, 0.4587], ["O", 0.4017, 0.6813, 0.0013], ["N", 0.0552, 0.8034, 0.9845], ["Al", 0.4513, 0.9572, 0.5838], ["N", 0.3004, 0.2541, 0.9997], ["N", 0.4694, 0.8679, 0.8577], ["Al", 0.2185, 0.4131, 0.04], ["N", 0.0343, 0.6137, 0.4216], ["N", 0.1953, 0.1559, 0.3245], ["Al", 0.7537, 0.3339, 0.4473], ["N", 0.4982, 0.8875, 0.079], ["Al", 0.7021, 0.1088, 0.0053], ["Al", 0.3802, 0.2155, 0.6661], ["N", 0.0521, 0.5939, 0.8069], ["Al", 0.058, 0.5634, 0.1893], ["Al", 0.0064, 0.3288, 0.1341], ["N", 0.5141, 0.4733, 0.3721], ["N", 0.1242, 0.0867, 0.5826], ["N", 0.2655, 0.6906, 0.7293], ["Si", 0.5084, 0.7776, 0.9701], ["N", 0.0007, 0.3173, 0.9703], ["N", 0.1537, 0.3643, 0.1794], ["N", 0.9664, 0.1654, 0.1421], ["N", 0.0829, 0.0846, 0.9091], ["Al", 0.6477, 0.4301, 0.0632], ["O", 0.0966, 0.541, 0.0386], ["N", 0.1954, 0.6372, 0.2363], ["O", 0.3436, 0.3423, 0.3046], ["N", 0.8368, 0.165, 0.9255], ["N", 0.5394, 0.1193, 0.9505], ["O", 0.7071, 0.549, 0.1526], ["Al", 0.3313, 0.6442, 0.1564], ["Al", 0.5636, 0.161, 0.7858], ["N", 0.9144, 0.6569, 0.1821], ["N", 0.1793, 0.017, 0.1374], ["Al", 0.1015, 0.8745, 0.1205], ["Al", 0.5243, 0.0364, 0.3819], ["Al", 0.2202, 0.1052, 0.0049], ["O", 0.3664, 0.4935, 0.1101], ["N", 0.8793, 0.9441, 0.8223], ["O", 0.7654, 0.8136, 0.1623], ["Al", 0.6141, 0.7186, 0.6409], ["Al", 0.3009, 0.0436, 0.2473], ["O", 0.639, 0.3939, 0.5529], ["O", 0.7546, 0.2675, 0.3067], ["N", 0.1262, 0.3788, 0.4297], ["O", 0.4799, 0.8029, 0.6363], ["N", 0.2247, 0.4999, 0.626], ["Si", 0.6882, 0.598, 0.8718], ["N", 0.8058, 0.4852, 0.4088], ["Si", 0.4562, 0.9845, 0.9546], ["Si", 0.9782, 0.7338, 0.4847], ["N", 0.3675, 0.0083, 0.4335], ["Al", 0.9457, 0.9402, 0.4117], ["Al", 0.1904, 0.6013, 0.3918], ["O", 0.7062, 0.9548, 0.987], ["N", 0.7133, 0.8378, 0.6988], ["Al", 0.7274, 0.8651, 0.8612], ["N", 0.706, 0.1063, 0.7332], ["N", 0.8252, 0.3979, 0.798], ["Al", 0.9029, 0.544, 0.7503], ["O", 0.4285, 0.1077, 0.1838], ["Al", 0.063, 0.0773, 0.2475], ["Al", 0.2137, 0.3547, 0.5729], ["Al", 0.0944, 0.7187, 0.7141], ["N", 0.6705, 0.5841, 0.7229], ["N", 0.583, 0.5013, 0.934], ["Al", 0.4274, 0.5303, 0.9598], ["N", 0.2902, 0.9065, 0.6184], ["N", 0.2311, 0.2595, 0.7314], ["O", 0.3265, 0.8775, 0.2661], ["O", 0.0903, 0.8827, 0.7345], ["O", 0.4594, 0.0819, 0.6879], ["Si", 0.8445, 0.0932, 0.7888]]}, "structure_after_r2scan": {"lattice_angstrom": [[10.938, -0.21, -0.042], [-0.21, 11.412, 0.104], [-0.042, 0.104, 11.55]], "sites_fractional": [["Al", 0.7736, 0.6769, 0.0771], ["Al", 0.4462, 0.2139, 0.061], ["Al", 0.8764, 0.8557, 0.6822], ["N", 0.0924, 0.8598, 0.4837], ["N", 0.4885, 0.3089, 0.7602], ["Al", 0.9427, 0.1223, 0.541], ["Al", 0.5792, 0.4495, 0.704], ["Al", 0.332, 0.3214, 0.8472], ["Al", 0.2525, 0.1258, 0.4709], ["O", 0.4755, 0.5734, 0.6534], ["O", 0.9457, 0.4491, 0.6099], ["Al", 0.3636, 0.8218, 0.7419], ["N", 0.6143, 0.6844, 0.4758], ["N", 0.649, 0.7314, 0.9509], ["O", 0.7869, 0.3551, 0.0335], ["N", 0.6039, 0.9659, 0.5086], ["N", 0.7012, 0.0932, 0.1667], ["N", 0.8733, 0.9734, 0.5681], ["Al", 0.6677, 0.8338, 0.4225], ["Si", 0.9838, 0.1667, 0.9896], ["Al", 0.0064, 0.6432, 0.948], ["O", 0.3153, 0.0083, 0.933], ["Al", 0.8235, 0.5272, 0.2536], ["N", 0.837, 0.6143, 0.9427], ["N", 0.9406, 0.0934, 0.3694], ["Al", 0.4603, 0.426, 0.2239], ["Si", 0.1429, 0.941, 0.6063], ["N", 0.9411, 0.7163, 0.6312], ["N", 0.5807, 0.909, 0.2951], ["Si", 0.8905, 0.7918, 0.2485], ["N", 0.3234, 0.676, 0.471], ["Si", 0.4577, 0.8406, 0.2268], ["O", 0.9439, 0.4411, 0.2161], ["Al", 0.0314, 0.9242, 0.8827], ["Si", 0.1979, 0.3122, 0.3028], ["Si", 0.8656, 0.3333, 0.918], ["Al", 0.4707, 0.6385, 0.3891], ["Al", 0.6119, 0.211, 0.233], ["N", 0.2855, 0.4656, 0.8956], ["O", 0.8419, 0.2501, 0.5308], ["Al", 0.9758, 0.4719, 0.4605], ["Al", 0.8797, 0.3161, 0.6684], ["N", 0.3419, 0.2612, 0.5194], ["N", 0.8499, 0.7989, 0.3964], ["Al", 0.8386, 0.1434, 0.2521], ["Al", 0.71, 0.9832, 0.6245], ["N", 0.9991, 0.9006, 0.239], ["O", 0.5511, 0.2005, 0.3806], ["N", 0.4621, 0.696, 0.2404], ["Al", 0.2774, 0.8475, 0.4472], ["Al", 0.6611, 0.9329, 0.1458], ["Al", 0.1989, 0.5368, 0.7803], ["N", 0.9493, 0.1762, 0.7093], ["Al", 0.1097, 0.1567, 0.742], ["Si", 0.3333, 0.6147, 0.6153], ["Al", 0.4564, 0.3248, 0.4232], ["N", 0.5503, 0.325, 0.1362], ["Al", 0.6573, 0.5294, 0.4599], ["O", 0.3947, 0.6801, 0.0018], ["N", 0.0596, 0.8042, 0.9844], ["Al", 0.4495, 0.9597, 0.5847], ["N", 0.3007, 0.2502, 0.9916], ["N", 0.4726, 0.8704, 0.8611], ["Al", 0.186, 0.3972, 0.0199], ["N", 0.0353, 0.6184, 0.4314], ["N", 0.1931, 0.1576, 0.3246], ["Al", 0.7455, 0.327, 0.4404], ["N", 0.4936, 0.8875, 0.0809], ["Al", 0.7028, 0.1071, 0.0061], ["Al", 0.3816, 0.2206, 0.6644], ["N", 0.0428, 0.5909, 0.8012], ["Al", 0.0569, 0.5646, 0.1815], ["Al", 0.9953, 0.3264, 0.1372], ["N", 0.5172, 0.4767, 0.3703], ["N", 0.1242, 0.0875, 0.5829], ["N", 0.2636, 0.6906, 0.7291], ["Si", 0.5049, 0.7787, 0.9743], ["N", 0.0169, 0.318, 0.9717], ["N", 0.153, 0.3574, 0.1725], ["N", 0.9631, 0.1623, 0.1394], ["N", 0.0818, 0.0858, 0.9074], ["Al", 0.6544, 0.43, 0.0562], ["O", 0.0917, 0.5431, 0.0349], ["N", 0.1981, 0.6255, 0.2411], ["O", 0.35, 0.3383, 0.3015], ["N", 0.8389, 0.1697, 0.9234], ["N", 0.5385, 0.1204, 0.9496], ["O", 0.6997, 0.5458, 0.1538], ["Al", 0.334, 0.6354, 0.1573], ["Al", 0.5634, 0.1604, 0.7859], ["N", 0.9133, 0.6586, 0.1912], ["N", 0.1825, 0.0227, 0.1364], ["Al", 0.1036, 0.8778, 0.1187], ["Al", 0.5277, 0.0362, 0.3871], ["Al", 0.2228, 0.1025, 0.0013], ["O", 0.3818, 0.4956, 0.1129], ["N", 0.8779, 0.9469, 0.8237], ["O", 0.763, 0.8127, 0.1661], ["Al", 0.6088, 0.709, 0.6441], ["Al", 0.3031, 0.0487, 0.251], ["O", 0.6361, 0.3961, 0.5552], ["O", 0.756, 0.2659, 0.3004], ["N", 0.1343, 0.3927, 0.4219], ["O", 0.479, 0.8042, 0.639], ["N", 0.2386, 0.4968, 0.6302], ["Si", 0.694, 0.6016, 0.878], ["N", 0.8046, 0.4798, 0.4051], ["Si", 0.4551, 0.9835, 0.9551], ["Si", 0.9762, 0.7346, 0.488], ["N", 0.3644, 0.0108, 0.433], ["Al", 0.9438, 0.9408, 0.417], ["Al", 0.1903, 0.5885, 0.3939], ["O", 0.7082, 0.9552, 0.9898], ["N", 0.7095, 0.8333, 0.7048], ["Al", 0.7192, 0.8688, 0.8623], ["N", 0.7029, 0.0988, 0.7352], ["N", 0.8284, 0.3928, 0.7929], ["Al", 0.8878, 0.5468, 0.7272], ["O", 0.4374, 0.1164, 0.187], ["Al", 0.0607, 0.0729, 0.2447], ["Al", 0.2174, 0.3587, 0.5679], ["Al", 0.0918, 0.7181, 0.7136], ["N", 0.6987, 0.5825, 0.7279], ["N", 0.5818, 0.5001, 0.9294], ["Al", 0.4228, 0.5292, 0.9649], ["N", 0.2891, 0.9066, 0.6204], ["N", 0.2328, 0.2637, 0.7276], ["O", 0.3207, 0.881, 0.2696], ["O", 0.0839, 0.8814, 0.7326], ["O", 0.4561, 0.0861, 0.6845], ["Si", 0.845, 0.0934, 0.7914]]}, "run_times": ["r²SCAN and HSE06 on the channel's crystal in our DFT code (8 atoms): 8 s on 16 vCPUs (Intel Xeon).", "melt and quench of the insulator on the channel with PET-MAD, 10 runs (308 atoms): 1,050 to 4,921 s each on 16 vCPUs (AMD EPYC, Intel Xeon).", "r²SCAN relaxation of the stack in our DFT code, 10 runs (404 atoms): 134 to 427 s each on 16 vCPUs (AMD EPYC, Intel Xeon).", "melt, quench and vibrations of the glass with PET-MAD, on its energy's gradient, 6 runs (131 atoms): 5,900 to 5,985 s each on 4 vCPUs (AMD EPYC).", "r²SCAN relaxation of the glass in our DFT code, 6 runs (131 atoms): 82 to 400 s each on 16 vCPUs (AMD EPYC, Intel Xeon).", "levels of the glass in our DFT code, once with HSE06 and twice with dielectric-dependent PBE0, 6 runs (131 atoms): 157 to 368 s each on 16 vCPUs (AMD EPYC, Intel Xeon)."]}